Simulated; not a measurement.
{"formula": "BaZnF4", "space_group": "Cmc2_1", "property": "the electronic and static permittivities, Born charges and optical vibrations at Γ", "method": {"name": "the dielectric response, starting from the crystal as relaxed in r²SCAN", "program": "our DFT code", "run_in": "r²SCAN", "as_run": ["Our DFT code calculated the response to a field and the vibrations at Γ by perturbation theory in r²SCAN, for the relaxed crystal."], "by_quantity": ["birefringence: r²SCAN, of the electrons alone, at long wavelengths; in size", "refractive index: r²SCAN, of the electrons alone, at long wavelengths"], "in_general": "Perturbation theory gives the electronic permittivity and, except in most magnets, the Born charges. Where it can't take the ground state's functional, another stands in. Harmonic vibrations give the ions' part. Against measurements, r²SCAN's electronic permittivity was typically 5% off (HSE06's 2%), at worst 31% high or 66% low, and the top frequency 3%. Across 120 crystals, r²SCAN's static permittivity was typically 4% off below 20, and 21% above. Our DFT code gives the electrons' response and force constants. A repeat uses VASP. Our own scripts take slopes where runs give only forces or Berry phases, impose symmetry and sum rules, find the modes, and apply Gonze and Lee's formulas."}, "notes": ["Our DFT code calculated the response to a field and the vibrations at Γ by perturbation theory in r²SCAN, for the relaxed crystal."], "values": {"electronic_permittivity": 2.41, "static_permittivity": 12.1, "refractive_index": 1.552, "birefringence": 0.031, "lowest_optical_vibration_at_Γ_in_cm⁻¹": 53, "highest_vibration_at_Γ_without_the_longitudinal_shift_in_cm⁻¹": 485, "highest_vibration_at_Γ_with_the_longitudinal_shift_in_cm⁻¹": 499}, "structure": {"cell": {"a": 4.212, "b": 14.5, "c": 5.822}, "sites": [["Ba", "4a", 0, 0.1464, 0], ["Zn", "4a", 0, 0.4121, 0.0375], ["F", "4a", 0, 0.0779, 0.5483], ["F", "4a", 0, 0.3012, 0.2396], ["F", "4a", 0, 0.3311, 0.7672], ["F", "4a", 0, 0.4718, 0.3612]], "relaxed_in": "r²SCAN", "starting_structure": "a measured one from the Crystallography Open Database"}, "notes_on_the_results": {"notes": ["Electronic permittivity ε∞, with the ions held: 2.45 along a, 2.35 along b and 2.42 along c, with a mean of 2.41. Well below the gap and above the vibrations, the mean gives a refractive index of 1.552, and the birefringence is 0.031.", "Born charges in e, as means over directions: Ba +2.65 (principal values +2.33, +2.76 and +2.85), Zn +2.26, F1 −1.23 (principal values −1.68, −1.13 and −0.86), F2 −1.24, F3 −1.23 (principal values −1.41, −1.25 and −1.03), F4 −1.20 (principal values −1.57, −1.03 and −1.01). For a shift and a field along c they are +2.63, +2.32, −1.10, −1.20, −1.38 and −1.26.", "Static permittivity, with the ions free and the cell held: 10.3 along a, 16.3 along b and 9.71 along c, with a mean of 12.1. Of the 9.69 that the ions add to the mean, 3.20 comes from the vibration at 53 cm⁻¹ (kinetic energy 60% Ba and 30% F), 1.66 from that at 168 cm⁻¹ (77% F and 21% Zn) and 0.82 from that at 199 cm⁻¹ (88% F and 11% Ba). The polar vibrations' mean frequency, weighted by what each adds and taken over inverse squares, is 81 cm⁻¹.", "Optical vibrations at Γ, without the longitudinal shift, run from 53 to 485 cm⁻¹, and number 33. The lowest one's kinetic energy is 60% Ba and 30% F, and the highest one's 97% F. With the field that a long polar wave brings, the highest frequency in any direction is 499 cm⁻¹, and that vibration's kinetic energy is 88% F and 11% Zn."]}, "run_times": {"this_calculation": ["Our DFT code, r²SCAN DFPT Γ-point phonons, permittivity and Born charges with their ground state (12 atoms, 48 k-points): 1.7 min on 16 vCPUs (AMD EPYC)."]}}